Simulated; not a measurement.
{"formula": "Pd3AuGa4", "space_group": "R3", "property": "relaxed structure and formation energy", "method": {"name": "r²SCAN", "program": "dft", "known_error": "On alloys and other crystals with few anions or none in our tests, it missed measured formation enthalpies by 0.05 eV per atom and volumes by 1.5% on average. Its competing phases and elements may have used any of our builds. Put on one zero, their energies agreed within 0.13 meV per atom in nine of ten, but about one magnetic run in fifty ended in another state."}, "notes": ["A learned potential took the relaxation's first steps, and DFT finished it. No distortion of lower symmetry was looked for, except any that an order of spins or orbitals brings, so the crystal may be unstable against one.", "The values with spin–orbit coupling rest on a further run, with no atom moved. All the others leave it out.", "The hull is built from a list of measured and predicted phases of these elements, in the same method. Most of those were relaxed by a learned potential and then loosely by DFT, which in a few left the potential's cell as it was.", "In our tests the cohesive energies of 22 transition metals missed by 0.4 eV per atom on average, and a compound carries its elements' errors in proportion.", "The states at the Fermi level are averaged over about 0.1 eV.", "A label such as Ga1 counts that element's sites, in the structure's order.", "The formation energy is relative to fcc Pd (ferromagnetic in r²SCAN, unlike the real metal; the moments lower that metal by about 10 meV per Pd atom), fcc Au and α-Ga.", "Our list of phases has no other structure of this formula, so none was compared."], "structure": {"cell": {"a": 7.001, "c": 8.603}, "sites": [["Pd", "9b", 0.0242, 0.7581, 0], ["Au", "3a", 0, 0, 0.5231], ["Ga", "3a", 0, 0, 0.2167], ["Ga", "9b", 0.1017, 0.4009, 0.4412]], "relaxed_in": "r²SCAN", "before_relaxation": {"source": "a calculated one, made by putting other elements into a structure from the Materials Project or the Crystallography Open Database and relaxing it with the learned potential PET-OMat", "space_group": "R3", "cell": {"a": 7.075, "c": 8.734}, "sites": [["Pd", "9b", 0.0211, 0.7574, 0], ["Au", "3a", 0, 0, 0.5195], ["Ga", "3a", 0, 0, 0.2171], ["Ga", "9b", 0.1027, 0.4023, 0.4402]]}}, "values": {"formation_energy_eV_per_atom": -0.53, "energy_above_hull_meV_per_atom": 17, "cohesive_energy_eV_per_atom": 3.92, "band_gap_eV": 0.0, "states_at_fermi_level_per_eV_per_atom": 0.17, "unenhanced_sommerfeld_coefficient_mJ_per_K2_per_mol_of_atoms": 0.4, "density_g_per_cm3": 10.85, "volume_Å3_per_atom": 15.22, "magnetic_order": "none", "formation_energy_with_spin_orbit_eV_per_atom": -0.533, "band_gap_with_spin_orbit_eV": 0.0, "states_at_fermi_level_with_spin_orbit_per_eV_per_atom": 0.18, "dimensions_of_bonding": 3, "is_polar": true, "nearest_neighbours_Å": {"Pd–Ga": 2.55, "Au–Ga": 2.62}, "neighbours": {"Pd": "7 Ga at 2.55 to 2.76 Å, 2 Au at 3.02 and 3.03 Å and 4 Pd (2 at 3.04 and 2 at 3.09 Å)", "Au": "7 Ga (3 at 2.62, 1 at 2.64 and 3 at 2.78 Å) and 6 Pd (3 at 3.02 and 3 at 3.03 Å)", "Ga1": "6 Pd (3 at 2.58 and 3 at 2.74 Å), 1 Au at 2.64 Å and 6 Ga (3 at 2.99 and 3 at 3.18 Å)", "Ga2": "5 Pd at 2.55 to 2.76 Å, 2 Au at 2.62 and 2.78 Å and 6 Ga at 2.99 to 3.18 Å"}, "lowest_mixture_of_other_formulas": [{"formula": "PdGa", "space_group": "P2_13", "share_of_atoms": 0.75, "formation_energy_eV_per_atom": -0.656, "structure_is_from": "the Materials Project"}, {"formula": "AuGa", "space_group": "Pnma", "share_of_atoms": 0.25, "formation_energy_eV_per_atom": -0.219, "structure_is_from": "the Materials Project"}], "energy_above_that_mixture_meV_per_atom": 17}, "notes_on_the_results": {"notes": ["No lower state came from starting with parallel spins."]}, "run_times": {"relaxation_and_ground_state": ["The learned potential PET-MAD, first guess at the structure, which DFT may not use (8 atoms): 9 s on 4 vCPUs (AMD EPYC).", "r²SCAN single point, 2 runs (8 atoms): 7 s (81 k-points, spin-polarised) and 11 s (250 k-points, light settings) on 4 vCPUs (Intel Xeon).", "r²SCAN single point, 3 runs (8 atoms): from 5 s (250 k-points, spin-polarised, light settings) to 8 s (686 k-points) on 16 vCPUs (AMD EPYC), summing to 19 s.", "r²SCAN relaxation (8 atoms, 324 k-points, 5 steps): 23 s on 4 vCPUs (AMD EPYC).", "r²SCAN single point with band energies (8 atoms, 432 k-points, bands at 342 k-points): 59 s on 4 vCPUs (Intel Xeon Platinum 8488C).", "r²SCAN single point with density of states (8 atoms, 128 k-points, 1,024-point k-mesh for the density of states): 16 s on 4 vCPUs (Intel Xeon 6975P-C).", "r²SCAN+SOC single point with density of states (8 atoms, 128 k-points, 1,024-point k-mesh for the density of states): 18 s on 16 vCPUs (AMD EPYC).", "Together these used 18 vCPU-minutes."]}}